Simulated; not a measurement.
{"formula": "Ti5MnFe6", "space_group": "Immm", "property": "magnetic ground state among collinear orders", "method": {"name": "r²SCAN", "program": "dft", "known_error": "On metals of V to Ni other than oxides and halides in our tests, it told rightly whether a magnet has a net moment or is an antiferromagnet in 82 of 96, made strong magnets' net moments 14% too large on average, and gave moments to 13 of 22 that have no magnetic order. Its competing phases and elements may have used any of our builds. Put on one zero, their energies agreed within 0.13 meV per atom in nine of ten, but about one magnetic run in fifty ended in another state."}, "notes": ["The moments are spins alone, and a site's is that within a sphere whose radius is about 0.4 of its atom's shortest bond.", "A label such as Ti1 counts that element's sites, in the structure's order.", "Moments that are too large can reverse the polarisation's sign, as they do in iron.", "r²SCAN puts the magnetic metals Cr, Fe and Co too low in energy beside many of their compounds, so one that has been made can seem unstable, most of all where that element is among its competing phases.", "In our tests r²SCAN made most magnetic metals' net moments too large, a few by over half. A weak moment can be several times too large, and even a large one may not be real."], "caution": "Some of these results are doubtful; see the notes after them.", "values": {"magnetic_order": "ferrimagnetic", "kind_of_order_is_decided_in_this_method": true, "net_moment_μB_per_formula_unit": 8.26, "magnetisation_T": 0.6, "site_moments_μB": {"Ti1": -0.97, "Ti2": -0.95, "Ti3": -0.95, "Mn": 3.27, "Fe1": 2.13, "Fe2": 2.12}, "spin_polarisation_at_fermi_level_percent": -37, "list_of_orders": [{"order": "parallel spins on Mn, Fe1 and Fe2 with Ti1, Ti2 and Ti3 opposed", "energy_meV_per_magnetic_atom": 0}, {"order": "Fe opposed to Mn (spins opposed in all of the Fe2–Mn pairs at 2.60 Å, all of the Fe1–Mn pairs at 2.62 Å, none of the Fe1–Fe1 pairs at 2.94 Å and none of the Fe2–Fe2 pairs at 2.98 Å)", "energy_meV_per_magnetic_atom": 64}, {"order": "spins opposed in none of the Fe2–Mn pairs at 2.60 Å, none of the Fe1–Mn pairs at 2.62 Å, none of the Fe1–Fe1 pairs at 2.94 Å and 2/3 of the Fe2–Fe2 pairs at 2.98 Å (1.1 to 1.7 μB on Fe)", "energy_meV_per_magnetic_atom": 74}]}, "structure": {"cell": {"a": 4.222, "b": 6.029, "c": 12.659}, "sites": [["Ti", "2a", 0, 0, 0], ["Ti", "4i", 0, 0, 0.3416], ["Ti", "4j", 0.5, 0, 0.1695], ["Mn", "2d", 0.5, 0, 0.5], ["Fe", "4h", 0, 0.2563, 0.5], ["Fe", "8l", 0, 0.2482, 0.167]], "relaxed_in": "r²SCAN", "starting_structure": "a calculated one from the Alexandria database"}, "ground_state": {"method": "r²SCAN", "program": "dft", "energy_above_hull_meV_per_atom": 65}, "notes_on_the_results": {"notes": ["By their coarse meshes of k-points, the list's energies can be several meV off.", "The polarisation is averaged over about 0.1 eV, and is negative since it favours the minority spin.", "This is the lowest state found from 24 collinear starts. The list's distances and energies, per Mn or Fe atom, are from rougher runs with fewer k-points, on the structure relaxed from parallel spins. With the two compared states relaxed and with the full k-points, the best other state whose large spins aren't parallel (spins opposed in half of the Fe2–Mn pairs at 2.60 Å, half of Fe1–Mn at 2.62 Å, none of Fe1–Fe1 at 2.94 Å and none of Fe2–Fe2 at 2.98 Å) lies 23 meV per Mn or Fe atom higher. The list leaves out further states, from +84 up."]}}